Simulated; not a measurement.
{"formula": "Hg2P3Cl", "space_group": "C2/c", "property": "relaxed structure and formation energy", "method": {"name": "r²SCAN", "program": "our DFT code", "known_error": "On compounds other than oxides and halides in our tests, it missed measured formation enthalpies by 0.06 eV per atom and volumes by 1.6% on average. Its competing phases and elements may have used one too. Put on one zero, their energies agreed within 0.13 meV per atom in nine of ten, but about one magnetic run in fifty ended in another state."}, "notes": ["A learned potential took the relaxation's first steps, and DFT finished it. No distortion of lower symmetry was looked for, except any that an order of spins or orbitals brings, so the crystal may be unstable against one.", "The values with spin–orbit coupling rest on a further run, with no atom moved. All the others leave it out. In our tests on six compounds, our DFT code and VASP differed by 0.01 eV per atom on average in the coupling's effect on the formation energy.", "The hull is built from a list of measured and predicted phases of these elements, in the same method. Most of those were relaxed by a learned potential and then loosely by DFT, which in a few left the potential's cell as it was.", "A label such as P1 counts that element's sites, in the structure's order.", "The gap in r²SCAN is typically 20 to 30% too narrow, by our tests."], "values": {"formation_energy_eV_per_atom": -0.294, "energy_above_hull_meV_per_atom": 0, "cohesive_energy_eV_per_atom": 2.36, "band_gap_eV": 1.38, "gap_is_direct": false, "least_direct_gap_eV": 1.88, "density_g_per_cm3": 6.57, "volume_Å3_per_atom": 22.31, "magnetic_order": "none", "formation_energy_with_spin_orbit_eV_per_atom": -0.305, "band_gap_with_spin_orbit_eV": 1.37, "least_direct_gap_with_spin_orbit_eV": 1.87, "dimensions_of_bonding": 3, "is_polar": false, "nearest_neighbours_Å": {"P–P": 2.2, "Hg–P": 2.46, "Hg–Cl": 3.04}, "neighbours": {"Hg": "3 P (1 at 2.46, 1 at 2.48 and 1 at 2.96 Å, the nearest two 165° apart), 3 Cl (1 at 3.04, 1 at 3.05 and 1 at 3.45 Å) and 1 Hg at 3.36 Å", "P1": "2 P at 2.20 Å (113° apart) and 2 Hg at 2.48 Å", "P2": "2 P at 2.20 Å (97° apart) and 2 Hg at 2.46 and 2.96 Å", "Cl": "6 Hg (2 at 3.04, 2 at 3.05 and 2 at 3.45 Å)"}, "lowest_mixture_of_other_formulas": [{"formula": "Hg7P4Cl6", "space_group": "Pa-3", "share_of_atoms": 0.472, "formation_energy_eV_per_atom": -0.541, "structure_is_by_analogy": true}, {"formula": "HgP2", "space_group": "Pna2_1", "share_of_atoms": 0.417, "formation_energy_eV_per_atom": -0.01, "structure_is_by_analogy": true}, {"formula": "P", "share_of_atoms": 0.111}], "energy_above_that_mixture_meV_per_atom": -35}, "structure": {"cell": {"a": 7.902, "b": 8.888, "c": 7.697, "beta": 97.99}, "sites": [["Hg", "8f", 0.2238, 0.1352, 0.1673], ["P", "4e", 0, 0.306, 0.25], ["P", "8f", 0.117, 0.4426, 0.4736], ["Cl", "4e", 0, 0.8722, 0.25]], "relaxed_in": "r²SCAN", "before_relaxation": {"source": "a calculated one from the Materials Project", "space_group": "C2/c", "cell": {"a": 7.915, "b": 8.894, "c": 7.696, "beta": 97.99}, "sites": [["Hg", "8f", 0.2254, 0.136, 0.1692], ["P", "4e", 0, 0.3064, 0.25], ["P", "8f", 0.1162, 0.4429, 0.4728], ["Cl", "4e", 0, 0.8721, 0.25]]}}, "notes_on_the_results": {"notes": ["Through its 3 P and 3 Cl, Hg shares edges with 5 Hg, and corners with 8 Hg (Hg–Cl–Hg 92 to 178°).", "The formation energy is relative to solid Hg, black P (measured enthalpies usually start from red P or else from white P, which lies higher) and Cl₂ molecules.", "Another structure of this formula, one built by analogy with a form of Hg₂P₃Br, in space group Pbcn, lies 8 meV per atom above the crystal.", "The relaxed crystal is itself among the listed phases, one from the Materials Project, and the Materials Project or the COD lists a sample in its space group.", "No moments survive from a start with parallel spins.", "The band gap is indirect, from a point near k = (0.86, 0, −0.27) to a point near k = (0, 0.58, 0). The least direct gap lies at the zone-boundary point k = (0, 1, 0). Here k is in the reciprocal axes of the conventional cell."]}, "run_times": {"relaxation_and_ground_state": ["Our DFT code, r²SCAN single point, 2 runs (12 atoms): 6 s (30 k-points) and 13 s (36 k-points, spin-polarised) on 4 vCPUs (AMD EPYC).", "Our DFT code, r²SCAN relaxation (12 atoms, 36 k-points, 9 steps): 30 s on 4 vCPUs (AMD EPYC).", "Our DFT code, r²SCAN relaxation (12 atoms, 192 k-points, 2 steps): 5 s on 16 vCPUs (AMD EPYC).", "Our DFT code, r²SCAN single point with band energies (12 atoms, 36 k-points, bands at 79 k-points): 8 s on 16 vCPUs (AMD EPYC).", "Our DFT code, r²SCAN single point with band energies (12 atoms, 36 k-points, bands at 35 k-points): 14 s on 4 vCPUs (AMD EPYC).", "Our DFT code, r²SCAN+SOC single point with band energies (12 atoms, 30 k-points, bands at 13 k-points): 9 s on 16 vCPUs (AMD EPYC).", "Together these used 10 vCPU-minutes."]}}